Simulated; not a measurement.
{"step": "WOF4* → WOF3* + F*", "face": "W(110)", "about": "Part of a network of reactions for the thermal atomic layer deposition of W on itself. The slab was cut from the crystal at rev-vdW-DF2's lattice (a = 3.172 Å), and is 6.7 Å thick, with its lowest 50% of atoms held. In rev-vdW-DF2's tests of this slab with Cl, CO and an adatom, a finer k-mesh than the energies' moved an energy of adsorption by up to 0.04 eV (2.1%), a wider cell (where the site was the same) by 0.010 eV (0.5%), and more held layers by 0.02 eV (0.8%), where the percentages are of those energies' mean size.", "method": "Plane-wave PAW DFT in our DFT code. rev-vdW-DF2 made the structures and vibrations, from starts that learned potentials proposed, and r²SCAN+rVV10, optB88-vdW and RPBE are single points on those structures. optB88-vdW is close kin to rev-vdW-DF2, so their agreement shows little, and RPBE has no dispersion, so it binds large fragments too weakly. A star marks what is adsorbed. Each fragment is alone in its cell on a clean face, where a film that grows is crowded and rough. Energies are electronic, with no zero-point energy unless they say so. The slab is W64, with its lowest 32 atoms held, in a cell of 1.14 nm² by 25 Å, with a dipole correction. Its k-mesh is 3×3 for structures and 3×3 for energies, which are extrapolated from a Gaussian smearing of 0.2 eV. Each energy had a search for lower electronic states. rev-vdW-DF2's also tested for a magnet, and the other methods have spin only where it found one. Wavenumbers are with the slab held still, so by the reduced mass the stretch of a bond to one of its atoms is too low, by up to about half where that atom is much the lighter. Reactants and products are each at their lowest found, and apart, from runs that aren't among those timed here. For a metal complex that any cycle doses, a whole silane, H2, O2, O3 and N2O, that is only among the forms in which it lands from the gas. Free molecules and solids were relaxed in rev-vdW-DF2 too, in cells and meshes of their own, and each method has one cutoff for them and the slab. Atoms count as bonded within 1.22 times the sum of their covalent radii plus 0.1 Å, and hollows of different stacking aren't told apart.", "search": "The learned potential PET-MAD began 18 scans and 40 guesses with the bonds half made, and refined the lowest, which it also tried at 24 other places. Another learned potential climbed from 32 copies of the lowest tops. DFT tried 3 of the lowest paths, and a lower one may exist. Moves between sites and conformers are taken to be faster than the step. One calculator jumped between all these structures, which is the likely cause of any warning on its trajectory's energy.", "known_errors": ["Against 15 barriers of small molecules on Ru, Rh, Ir and NiAl, derived from measurements (three are those of functionals that match molecular beams, one of them RPBE), the mean absolute error was 0.41 eV (46% of the mean size) in rev-vdW-DF2, 0.50 (55%) in r²SCAN+rVV10, 0.35 (39%) in optB88-vdW and 0.16 (18%) in RPBE. On average rev-vdW-DF2 put the 7 from the gas 0.56 eV (77%) too low, the 5 splittings on the surface 0.29 eV (31%) too low and the 3 recombinations 0.28 eV (22%) too high. In rev-vdW-DF2, 29 differences between them of over 0.2 eV (0.87 on average) were 58% off, and 86% had the right sign. So rev-vdW-DF2 missed our pass mark (0.2 eV and 25%, with differences under 50% off and 85% right in sign). RPBE met it. Trends between faces are barely tested. No measured case had a halogen, a precursor or a large ligand, or was on Mo or a silicide.", "In all 26 whole reactions that were checked against tabulated enthalpies (of metal halides, carbonyls and RuO₄), all four methods put the way from the gaseous precursor to the film too far uphill, by a mean 1.6 to 1.9 eV a molecule (47% to 57% of the mean size). Their spread doesn't show this error, and how it's shared among the steps is unknown.", "A random 162 steps were searched again on PET-MAD alone, about three times as hard and from another seed. In rev-vdW-DF2 its top was over 0.1 eV lower (about 14% of a typical barrier) in 24, and that much higher in 11. Only 10 of the lower ones were converged saddles that lead to the products, and those were at most 0.5 eV lower.", "As a test of the program alone, VASP made r²SCAN+rVV10 single points on the same structures for 1099 steps of smaller fragments without spin. Its barriers differed from our DFT code's by a mean 0.004 eV (0.6% of their mean size), and by at most 0.03."], "outcome": "The top is a saddle that was converged on DFT's forces, with a negative curvature along its mode. DFT relaxations from its two sides gave the structures before and after it. Those could stop at 0.05 eV/Å, so either may be a shelf and no true minimum.", "top_above_the_reactants_eV": {"rev-vdW-DF2": 0.15, "r²SCAN+rVV10": 0.19, "optB88-vdW": 0.14, "RPBE": 0.07, "range": "0.12 eV, 87% of their mean size (0.05 eV without RPBE)"}, "top_above_the_free_molecule_eV": {"rev-vdW-DF2": -2.72, "r²SCAN+rVV10": -3.21, "optB88-vdW": -2.76, "RPBE": -1.38, "range": "1.83 eV, 73% of their mean size (0.49 eV without RPBE)", "signs": "agree"}, "reaction_energy_eV": {"rev-vdW-DF2": -0.76, "r²SCAN+rVV10": -0.8, "optB88-vdW": -0.76, "RPBE": -0.79, "range": "0.04 eV, 5% of their mean size (0.04 eV without RPBE)", "signs": "agree"}, "rates": {"about": "By transition-state theory, at kT/h over the highest in free energy of the top and the two sides, with no tunnelling, diffusion or count of equivalent paths. Where two fragments meet, a constant is per site, and is to be multiplied by both coverages. The adsorbate's atoms vibrate harmonically on a rigid slab, with imaginary modes and those under 50 cm⁻¹ raised to that, which understates the entropy of what is loosely bound.", "°C": [200, 300, 400], "forward": {"rev-vdW-DF2_zero_point_change_to_the_top_eV": -0.01, "rev-vdW-DF2_prefactor_over_the_top_at_300_°C_per_s": "8.1e+12", "log10_rate_constant_per_s": {"rev-vdW-DF2": [11.4, 11.7, 11.9], "r²SCAN+rVV10": [11.0, 11.4, 11.6], "optB88-vdW": [11.5, 11.7, 11.9], "RPBE": [12.3, 12.4, 12.5], "range": [1.3, 1.0, 0.9], "range_without_RPBE": [0.5, 0.3, 0.3]}}, "backward": {"rev-vdW-DF2_zero_point_change_to_the_top_eV": 0.0, "rev-vdW-DF2_prefactor_over_the_top_at_300_°C_per_s": "5.0e+12", "log10_rate_constant_per_s": {"rev-vdW-DF2": [3.1, 4.7, 5.9], "r²SCAN+rVV10": [2.3, 4.1, 5.4], "optB88-vdW": [3.1, 4.7, 5.9], "RPBE": [3.6, 5.2, 6.3], "range": [1.3, 1.1, 0.9], "range_without_RPBE": [0.8, 0.6, 0.5]}}, "from_the_gas": {"about": "Of an ideal gas that is trapped at every collision, and then either leaves or takes this step, on 15 sites a nm².", "collisions_per_site_and_s_at_10_Pa": [4900.0, 4400.0, 4100.0], "log10_chance_per_collision": {"rev-vdW-DF2": [0.0, 0.0, 0.0], "r²SCAN+rVV10": [0.0, 0.0, 0.0], "optB88-vdW": [0.0, 0.0, 0.0], "RPBE": [0.0, 0.0, 0.0], "range": [0.0, 0.0, 0.0], "range_without_RPBE": [0.0, 0.0, 0.0]}}}, "in_rev-vdW-DF2": {"apart": {"WOF4*": "W to 4 W; F to 1 W (×3); O to 1 W", "WOF3*": "W to 4 W; F to 1 W (×2); O to 1 W", "F*": "F to 2 W"}, "along_the_path": {"before": {"eV_against_the_top_on_the_structures_mesh": -0.16, "parting_W1–F2_Å": 2.19, "bonded": "W to 4 W; F to 1 W (×3); O to 1 W"}, "top": {"eV_against_the_top_on_the_structures_mesh": 0.0, "parting_W1–F2_Å": 2.9, "bonded": "W to 4 W; F to 1 W (×3); O to 1 W"}, "after": {"eV_against_the_top_on_the_structures_mesh": -0.37, "parting_W1–F2_Å": 3.9, "bonded": "W to 4 W; F to 3 W; F to 1 W (×2); O to 1 W"}}, "at_the_top": {"bonds_to_the_slab_Å": {"W1–W(s)": [2.71, 2.71, 2.89, 3.2], "F2–W(s)": [1.95], "F4–W(s)": [2.22], "F5–W(s)": [2.22], "O6–W(s)": [2.06]}, "own_bonds_Å": {"W1–F3": 1.89, "W1–F4": 2.01, "W1–F5": 2.01, "W1–O6": 1.79}, "bader_charge_e": -1.66, "bader_charges_e": {"W1": 1.94, "F2": -0.67, "F3": -0.61, "F4": -0.68, "F5": -0.68, "O6": -0.96}, "work_function_eV": {"clean": 5.02, "with_it": 5.6}, "d_band_centre_of_the_bonded_atoms_when_clean_eV": 0.0, "largest_move_of_a_slab_atom_Å": 0.17, "wavenumbers_cm-1": "78i 56 82 98 120 126 151 160 175 249 286 297 421 486 490 516 620 753", "structure_Å": "W1 0.00 0.00 2.20; F2 2.36 -1.67 2.07; F3 0.74 -0.53 3.86; F4 -1.02 -1.73 2.27; F5 1.29 1.54 2.27; O6 -1.47 1.04 2.17; W(s) -0.73 -1.53 0.08; W(s) -1.64 1.16 0.12; W(s) 2.02 -1.43 0.17; W(s) 1.20 1.20 0.08"}}, "run_times": ["a search for a fragment's poses with the learned potential PET-MAD (70 atoms): 637 s on 16 vCPUs (AMD EPYC).", "a search for a step's saddles with the learned potential PET-MAD (70 atoms): 721 s on 16 vCPUs (AMD EPYC).", "rev-vdW-DF2 search for a saddle and its ends in our DFT code, with the learned potential PET-MAD choosing the steps (70 atoms): 2,691 s on 16 vCPUs (Intel Xeon).", "rev-vdW-DF2 relaxation of a slab in our DFT code (64 atoms): 78 s on 16 vCPUs (Intel Xeon).", "rev-vdW-DF2 single point on a slab in our DFT code, with a search for lower electronic states, 3 runs (64 to 70 atoms): 122 to 990 s each on 16 vCPUs (AMD EPYC, Intel Xeon).", "r²SCAN+rVV10 single point on a slab in our DFT code, with a search for lower electronic states, 2 runs (64 to 70 atoms): 151 to 478 s each on 16 vCPUs (AMD EPYC, Intel Xeon).", "optB88-vdW single point on a slab in our DFT code, with a search for lower electronic states, 2 runs (64 to 70 atoms): 45 to 155 s each on 16 vCPUs (AMD EPYC, Intel Xeon).", "RPBE single point on a slab in our DFT code, with a search for lower electronic states, 2 runs (64 to 70 atoms): 29 to 41 s each on 16 vCPUs (AMD EPYC).", "searches for saddles and their ends with a learned potential, and not DFT (70 atoms): 30 s on one shared H100.", "rev-vdW-DF2 force constants of an adsorbate by finite differences in our DFT code (70 atoms): 872 s on 16 vCPUs (AMD EPYC)."]}